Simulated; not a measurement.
{"formula": "VCo2Pt3", "space_group": "Cmmm", "property": "magnetic ground state among collinear orders", "method": {"name": "r²SCAN", "program": "dft", "known_error": "On metals of V to Ni other than oxides and halides in our tests, it told rightly whether a magnet has a net moment or is an antiferromagnet in 82 of 96, made strong magnets' net moments 14% too large on average, and gave moments to 13 of 22 that have no magnetic order. Its competing phases and elements may have used any of our builds. Put on one zero, their energies agreed within 0.13 meV per atom in nine of ten, but about one magnetic run in fifty ended in another state."}, "notes": ["The moments are spins alone, and a site's is that within a sphere whose radius is about 0.4 of its atom's shortest bond.", "A label such as Co1 counts that element's sites, in the structure's order.", "The values with spin–orbit coupling rest on a further run, with no atom moved and the spins started along c. All the others leave it out.", "Moments that are too large can reverse the polarisation's sign, as they do in iron.", "r²SCAN puts the magnetic metals Cr, Fe and Co too low in energy beside many of their compounds, so one that has been made can seem unstable, most of all where that element is among its competing phases.", "In our tests r²SCAN made most magnetic metals' net moments too large, a few by over half. A weak moment can be several times too large, and even a large one may not be real."], "caution": "Some of these results are doubtful; see the notes after them.", "values": {"magnetic_order": "ferrimagnetic", "kind_of_order_is_decided_in_this_method": true, "net_moment_μB_per_formula_unit": 2.97, "magnetisation_T": 0.42, "site_moments_μB": {"V": -1.46, "Co1": 1.9, "Co2": 2.15, "Co3": 2.21, "Pt1": 0.22, "Pt2": 0.19}, "spin_polarisation_at_fermi_level_percent": -42, "with_spin_orbit": {"sizes_of_spin_moments_μB": {"V": 1.43, "Co": {"from": 1.82, "to": 2.19}, "Pt": 0.2}, "net_spin_moment_μB_per_formula_unit": 2.91}, "without_it_on_the_same_k_points": {"sizes_of_spin_moments_μB": {"V": 1.5, "Co": {"from": 1.9, "to": 2.2}, "Pt": 0.2}, "net_spin_moment_μB_per_formula_unit": 2.89}, "list_of_orders": [{"order": "the ground state's order (spins opposed in none of the Co3–Co3 pairs at 2.64 Å, all of the Co1–V pairs at 2.67 Å and none of the Co1–Co2 pairs at 3.76 Å)", "energy_meV_per_magnetic_atom": -20}, {"order": "parallel spins (0.7 μB on V)", "energy_meV_per_magnetic_atom": 0}, {"order": "spins opposed in none of the Co3–Co3 pairs at 2.64 Å, none of the Co1–V pairs at 2.67 Å and all of the Co1–Co2 pairs at 3.76 Å (1.1 μB on V)", "energy_meV_per_magnetic_atom": 0.8}, {"order": "spins opposed in all of the Co3–Co3 pairs at 2.64 Å, all of the Co1–V pairs at 2.67 Å and all of the Co1–Co2 pairs at 3.76 Å", "energy_meV_per_magnetic_atom": 35}]}, "structure": {"cell": {"a": 3.818, "b": 11.445, "c": 7.523}, "sites": [["V", "4i", 0, 0.3404, 0], ["Co", "2a", 0, 0, 0], ["Co", "2d", 0, 0, 0.5], ["Co", "4j", 0, 0.328, 0.5], ["Pt", "4l", 0, 0.5, 0.2559], ["Pt", "8n", 0, 0.1664, 0.2454]], "relaxed_in": "r²SCAN", "starting_structure": "a calculated one from the Alexandria database"}, "ground_state": {"method": "r²SCAN", "program": "dft", "energy_above_hull_meV_per_atom": 50}, "notes_on_the_results": {"notes": ["By their coarse meshes of k-points, the list's energies can be several meV off.", "The polarisation is averaged over about 0.1 eV, and is negative since it favours the minority spin.", "Spins are parallel out to 2.61 Å, and opposed in all of the Co1–V pairs at 2.64 Å and in none of the Co2–Co3 pairs at 2.74 Å.", "This is the lowest state found from 24 collinear starts. The list's distances and energies, per V or Co atom, are from rougher runs with fewer k-points, on the structure relaxed from parallel spins. With the two compared states relaxed and with the full k-points, this state lies 19.2 meV per V or Co atom below parallel spins. The list leaves out further states, from +2.0 up."]}}